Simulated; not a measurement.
{"formula": "C10H10BrF6N2P", "space_group": "P2_1/c", "property": "spin–orbit splittings at the band edges", "method": {"name": "r²SCAN with spin–orbit coupling", "program": "dft", "known_error": "In our tests on 11 semiconductors with no atom heavier than tellurium, r²SCAN's split-off energies were typically 5% under the measured ones (in Carrier and Wei, arXiv:cond-mat/0403409), while its gaps are usually too narrow, and its spin splittings have had only one test against measurement (Sakano et al., arXiv:1205.3005)."}, "notes": ["The bands, and so the gap, were made self-consistent with spin–orbit coupling, with no atom moved.", "The crystal has an inversion, which with time reversal keeps every level twofold, so no band's spins are split.", "The remaining notes are on the crystal's structure and ground state.", "In a crystal of molecules, the gap in r²SCAN+rVV10 was typically 35 to 45% narrower than by G₀W₀ in our tests."], "values": {"r²SCAN_gap_without_the_coupling_eV": 3.96, "r²SCAN_gap_with_the_coupling_eV": 3.94, "valence_top_at": "Γ", "conduction_bottom_at": "Γ", "valence_spin_splitting_meV": 0, "valence_spin_splitting_coefficient_α_eV_Å": 0, "conduction_spin_splitting_meV": 0, "conduction_spin_splitting_coefficient_α_eV_Å": 0}, "structure": {"cell": {"a": 6.688, "b": 10.445, "c": 9.234, "beta": 91.87}, "sites": [["C", "4e", 0.3249, 0.1967, 0.4815], ["C", "4e", 0.3681, 0.0206, 0.3304], ["C", "4e", 0.3825, 0.684, 0.16], ["C", "4e", 0.4518, 0.5679, 0.2156], ["C", "4e", 0.4964, 0.7497, 0.061], ["H", "4e", 0.2399, 0.7217, 0.1926], ["H", "4e", 0.2294, 0.2421, 0.5588], ["H", "4e", 0.3036, 0.5682, 0.791], ["H", "4e", 0.3669, 0.5142, 0.2927], ["H", "4e", 0.4476, 0.6596, 0.516], ["P", "2a", 0, 0, 0], ["N", "4e", 0.2625, 0.0845, 0.4272], ["Br", "2c", 0, 0, 0.5], ["F", "4e", -0.0029, 0.1062, 0.8726], ["F", "4e", 0.0288, 0.6117, 0.3811], ["F", "4e", 0.241, 0.0149, 0.0184]], "relaxed_in": "r²SCAN+rVV10", "starting_structure": "a measured one from the Crystallography Open Database"}, "ground_state": {"method": "r²SCAN+rVV10", "program": "dft", "energy_above_hull_meV_per_atom": 221, "magnetic_order": "none"}, "notes_on_the_results": {"notes": ["Without the coupling, neither edge is a threefold level that lies clear of the other bands, so no split-off energy is given.", "The remaining notes are on the crystal's structure and ground state.", "Its volume ends 6% smaller than in the measured structure from which it began. The calculation leaves out thermal and zero-point expansion."]}, "run_times": {"this_property": ["r²SCAN single point, 2 runs (60 atoms): 10 s (60 k-points) and 14 s (16 k-points) on 16 vCPUs.", "r²SCAN single point with band energies, 2 runs (60 atoms, 16 k-points): 18 s (bands at 5 k-points) and 25 s (bands at 68 k-points) on 16 vCPUs.", "r²SCAN+SOC single point with band energies (60 atoms, 16 k-points, with a search for the band edges over many further k-points): 48 s on 16 vCPUs (Intel Xeon).", "Together these used 31 vCPU-minutes."]}}